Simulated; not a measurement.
{"series": "Permittivity and gap: a (110) superlattice of rutile TiO₂ and SiO₂, stress-free", "what_changes": "the number of planes of each", "about": "These values are gathered from the members' own records, and the series may have further members that aren't given here. A pair of members is compared in the methods that have both. The methods disagree on it if two put it in opposite orders, each by more than any stated margin, and it's otherwise too close to tell if one is within that margin. Signs are counted likewise. A percentage is null where the mean size is within the margin. Agreement between methods doesn't show that they're right.", "quantities": [{"quantity": "1000 over the mean static permittivity"}, {"quantity": "the gap, in eV", "methods_and_checks": [{"for": ["TiO₂ alone"], "about": "DFT in VASP at 0 K, in small ordered cells, from structures that the learned potential PET-MAD proposed. Each functional has its own relaxations, but for the hybrids and any G₀W₀, which are on the r²SCAN+rVV10 structures. Of the checks against measurements that bear on such cells, HSE06 passed 1 and missed none, as the members' records say."}, {"for": ["3 and 1", "2 and 1", "1 and 1", "2 and 2", "1 and 3"], "about": "DFT in VASP at 0 K, in small ordered cells, from structures that the learned potential PET-MAD proposed. Each functional has its own relaxations, but for the hybrids and any G₀W₀, which are on the r²SCAN+rVV10 structures. Of the checks against measurements that bear on such cells, HSE06 passed 1 and missed none, as the members' records say. None was of a superlattice."}], "agreement": {"margin": 0.02, "all methods": {"on_each_pair's_order": {"agree": 6, "disagree": 8, "too_close_to_tell": 1}}}}, {"quantity": "1000 over the static permittivity normal to the layers", "methods_and_checks": ["DFT in VASP at 0 K, in small ordered cells, from structures that the learned potential PET-MAD proposed. Each functional has its own relaxations. A ferroelectric cell's permittivity is that of one frozen domain. So a dopant or strain that makes it more polar can lower it here, and yet raise it at room temperature, by bringing the Curie point nearer. No such permittivity has a check against measurements. Of the checks against measurements that bear on such cells, r²SCAN+rVV10 passed 1 and missed 2, as the members' records say. None was of a superlattice. Undoped rutile TiO₂ is much too soft here. Its permittivity in r²SCAN+rVV10 is about 270 along a and 440 along c, against a measured 90 and 167 at room temperature, and 115 and 251 at 4 K (Samara and Peercy). So it probably turns polar too readily with strain or dopants. In PBEsol even the stress-free crystal distorts, by its vibration at (½, ½, ¼), which the real one doesn't."], "agreement": {"margin": 0.6, "all methods": {"on_each_pair's_order": {"agree": 10, "disagree": 0}}}}, {"quantity": "the permittivity between fields of ±1 MV/cm normal to the layers", "methods_and_checks": ["DFT in VASP at 0 K, in small ordered cells, from structures that the learned potential PET-MAD proposed. Each functional has its own relaxations. Of the checks against measurements that bear on such cells, r²SCAN+rVV10 passed none and missed 1, as the members' records say. None was of a superlattice."], "agreement": {"margin": 1.3, "all methods": {"on_each_pair's_order": {"agree": 9, "disagree": 0, "too_close_to_tell": 1}}}}]}